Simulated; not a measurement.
{"material": "Sn(100) on SiO₂(111) (α-cristobalite structure)", "family": "metal films on oxides and halides", "design": {"metal": "Sn(100)", "substrate": "cristobalite-SiO2(111)"}, "interface": "Sn(100) on SiO₂(111) (α-cristobalite structure)", "metal_structure": "β-tin", "model": "A clean film on a clean face, at 0 K. It is strained to a common cell with at least six of its atoms to a layer, and never to a smaller one or a multiple of that, even where the two lattices match, so it usually meets the face at many different sites. The work of adhesion is the work to part them, or twice the metal's surface energy if that is less. The contact angle follows from it by the Young–Dupré equation.", "method": "r²SCAN+rVV10 with PAW, in the DFT code. The learned potential PET-MAD searched for the face's reconstruction and the film's placing, and DFT relaxed the lowest that it found, with the ceramic's lower half held and the film's outer layers rigid. There is no dipole correction. The film was laid on two reconstructions. The first is from a search of the face's smallest cell, and the second is the lowest that fits this cell from further searches, of larger cells too. The work is counted from the more stable interface, which is the second, to the lower of the two bare slabs and of the two free films. The structures, the distances and the work before the sides relax are that interface's. Each material's crystal, the ceramic's surface energy and the metal's were calculated once beforehand, and aren't among this design's timed runs. The crystals are from the DFT code, and a surface energy whose method isn't given above is from the DFT code.", "check_against_measurements": {"summary": "The work of adhesion was compared with published wetting, mostly read at second hand (Harding 1970, Ogino 1973, Li 1992, Gladkikh 2015, and others). Nearly all is of liquid drops, whose works were divided by 0.78, the median ratio of the liquids' measured tensions to the calculated surface energies. On 46 pairs, changes were 0.73 J/m² off, against 0.84 for predicting none, but changes of substrate alone were no better than predicting none, and Fe, Co and Ni on silica came out about 1 J/m² too low. So the least change is supported only for a change of metal. A single contact angle, fitted to all pairs, does better, at 0.60. Pairs that reacted in the laboratory were left out, though some are allowed here, such as Ti on MgO. The angle was not scored, and the height and the barrier are unchecked. Three pairs that were found later, on Y₂O₃ and BaTiO₃, were missed by 0.4 to 0.6 J/m², and leave those figures nearly as they are. Only 16 of the listed crystals were compared, so the rest are unchecked, as are films of Sb, Bi and compounds.", "properties": {"work of adhesion": {"bar": "missed, with an error in a change of 0.73 J/m² where at most 0.45 was allowed, and 73% of signs right where 80% were needed", "least_change_taken_as_resolved": "0.8 J/m²"}}, "failed": {"a work of adhesion's change between two substrates": "an error in a change of 0.68 J/m², against a bar of 0.45 and 0.60 for predicting no change"}}, "known_limit": "The work to part is the strained film's, while the metal's surface energy is the unstrained one. The contact angle, the cap on the work of adhesion and any interface energy therefore mix the two, and may be biased where the strain changes the film's area by over 5%, as it does in this cell. The size of that bias wasn't calculated.", "caution": "Some of these results are doubtful; see the notes after them.", "work_of_adhesion_J_per_m2": 0.17, "work_to_part_J_per_m2": 0.17, "work_to_part_before_sides_relax_J_per_m2": 0.18, "work_to_part_by_PET_MAD_J_per_m2": 0.04, "given_back_as_sides_relax_J_per_m2": null, "contact_angle_degrees": null, "metal_surface_energy_J_per_m2": 0.59, "ceramic_surface_energy_mean_of_both_faces_J_per_m2": null, "first_layer_above_highest_ceramic_atom_angstrom": null, "first_layer_to_nearest_ceramic_atom": null, "in_the_top_angstrom_of_a_cell_of_the_bare_face": "6 O and 4 Si, over the 2 cells that the film spans, for the reconstruction under the film", "area_angstrom2": 105.0, "film_principal_strains": [-0.0005, -0.054], "angle_as_laid_between_film_shortest_in_plane_bond_and_face_shortest_repeat_degrees": 49.7, "k_mesh": [3, 2, 1], "electron_barrier_with_HSE06_edges_eV": 2.38, "ceramic_HSE06_gap_on_its_mesh_eV": 7.63, "barrier_range_over_the_middle_atoms_eV": 0.48, "barrier_definition": "The bulk's HSE06 conduction edge, lined up on the electrostatic potential at the slab's middle atoms, less the slab's r²SCAN+rVV10 Fermi level. The range is the span of those atoms' line-ups. That span is between single sites of a thin, relaxed slab, and isn't the mean's error. In 173 test designs the innermost atoms alone moved the mean by at most about 0.25 eV.", "crystals": ["SiO₂ is indexed in P41212, with a = 4.897 Å, c = 6.746 Å, as DFT relaxed it. It started from the Crystallography Open Database's entry 9009686, which PET-MAD relaxed first."], "structure_relaxed_by_PET_MAD": {"cell_angstrom": [[3.463, 7.583, 0.0], [-10.388, 7.583, 0.0], [0.0, 0.0, 35.136]], "elements": ["Si", "Si", "O", "O", "O", "O", "O", "O", "Si", "Si", "O", "O", "O", "O", "O", "O", "Si", "Si", "O", "O", "Si", "Si", "O", "O", "Si", "Si", "O", "O", "O", "O", "O", "O", "Si", "Si", "O", "O", "O", "O", "O", "O", "Si", "Si", "O", "O", "Si", "Si", "O", "O", "Si", "Si", "O", "O", "O", "O", "O", "O", "Si", "Si", "O", "O", "O", "O", "O", "O", "Si", "Si", "O", "O", "Si", "Si", "O", "O", "Si", "Si", "O", "O", "O", "O", "O", "O", "Si", "Si", "O", "O", "O", "O", "O", "O", "Si", "Si", "O", "O", "Si", "Si", "O", "O", "Sn", "Sn", "Sn", "Sn", "Sn", "Sn", "Sn", "Sn", "Sn", "Sn", "Sn", "Sn", "Sn", "Sn", "Sn", "Sn", "Sn", "Sn", "Sn", "Sn", "Sn", "Sn", "Sn", "Sn", "Sn", "Sn", "Sn", "Sn", "Sn", "Sn", "Sn", "Sn", "Sn", "Sn", "Sn", "Sn", "Sn", "Sn", "Sn", "Sn", "Sn", "Sn", "Sn", "Sn", "Sn", "Sn", "Sn", "Sn"], "positions_angstrom": [[-5.518, 10.136, 6.587], [-2.056, 2.553, 6.587], [-5.874, 11.367, 5.529], [-2.411, 3.784, 5.529], [-0.776, 6.009, 5.5], [-7.701, 6.009, 5.5], [-4.474, 8.885, 6.311], [-1.011, 1.303, 6.311], [-5.589, 12.96, 5.773], [-2.127, 5.378, 5.773], [-6.952, 9.458, 6.882], [-0.026, 9.458, 6.882], [-1.386, 3.483, 7.754], [-4.848, 11.066, 7.754], [-6.877, 13.843, 6.253], [-3.414, 6.26, 6.253], [3.191, 7.64, 7.12], [-3.734, 7.64, 7.12], [1.288, 3.142, 7.768], [-2.175, 10.724, 7.768], [-8.193, 9.394, 7.914], [-1.268, 9.394, 7.914], [-9.209, 8.147, 7.672], [-2.284, 8.147, 7.672], [0.019, 3.789, 8.517], [-3.444, 11.372, 8.517], [0.3, 5.366, 8.651], [-6.625, 5.366, 8.651], [2.214, 7.22, 8.347], [-4.711, 7.22, 8.347], [-7.479, 9.394, 9.36], [-0.554, 9.394, 9.36], [1.39, 6.3, 9.413], [-5.535, 6.3, 9.413], [-0.203, 3.077, 9.958], [-3.666, 10.66, 9.958], [2.387, 5.367, 10.265], [-4.538, 5.367, 10.265], [0.516, 7.231, 10.412], [-6.409, 7.231, 10.412], [-6.932, 8.723, 10.718], [-0.007, 8.723, 10.718], [-5.673, 12.137, 10.861], [-2.21, 4.555, 10.861], [-1.303, 3.244, 11.119], [-4.766, 10.826, 11.119], [-5.673, 9.515, 11.377], [-2.21, 1.932, 11.377], [-6.925, 12.921, 11.508], [-3.463, 5.339, 11.508], [-2.974, 6.812, 11.923], [-6.438, 14.397, 11.918], [-8.069, 8.687, 11.821], [-1.142, 8.684, 11.822], [-0.596, 3.444, 12.586], [-4.056, 11.026, 12.584], [-8.96, 7.785, 12.78], [-2.033, 7.784, 12.785], [-7.75, 12.293, 12.756], [-4.287, 4.709, 12.755], [-1.14, 6.92, 13.845], [-8.066, 6.918, 13.837], [0.554, 1.269, 13.572], [-2.905, 8.852, 13.576], [-0.106, 2.681, 13.918], [-3.566, 10.264, 13.918], [2.112, 6.165, 15.041], [-4.811, 6.167, 15.038], [-8.1, 12.255, 14.331], [-4.636, 4.673, 14.331], [1.006, 3.699, 14.595], [-2.456, 11.283, 14.595], [-1.134, 7.06, 15.463], [-8.058, 7.058, 15.454], [-7.006, 8.287, 15.819], [-0.078, 8.284, 15.833], [-1.324, 2.187, 14.906], [-4.787, 9.77, 14.902], [-6.728, 11.71, 15.011], [-3.263, 4.131, 15.012], [-5.646, 9.178, 16.155], [-2.18, 1.595, 16.162], [-1.14, 5.486, 16.086], [-4.601, 13.068, 16.078], [-4.829, 8.017, 16.996], [2.104, 8.019, 16.999], [-5.779, 10.586, 17.059], [-2.32, 3.003, 17.062], [-5.932, 12.09, 16.378], [-2.471, 4.509, 16.382], [-9.516, 7.583, 15.925], [-2.591, 7.586, 15.936], [-3.972, 6.823, 16.306], [2.956, 6.822, 16.305], [-3.502, 5.516, 17.21], [-6.96, 13.098, 17.209], [-6.18, 16.381, 20.734], [-11.373, 20.173, 20.723], [-9.064, 15.117, 20.716], [-13.679, 25.22, 20.71], [-14.259, 18.903, 20.704], [-8.48, 21.428, 20.709], [-8.519, 18.368, 20.729], [-13.72, 22.159, 20.731], [-11.408, 17.116, 20.72], [-5.629, 19.638, 20.712], [-16.6, 20.901, 20.743], [-10.825, 23.419, 20.727], [-5.894, 19.532, 23.7], [-11.09, 23.321, 23.714], [-8.786, 18.269, 23.72], [-6.478, 13.21, 23.728], [-13.976, 22.06, 23.714], [-11.666, 17.003, 23.706], [-5.913, 16.479, 23.713], [-11.105, 20.271, 23.715], [-8.796, 15.216, 23.708], [-13.411, 25.324, 23.704], [-13.994, 19.007, 23.698], [-8.22, 21.532, 23.701], [-6.401, 16.268, 26.703], [-11.595, 20.06, 26.703], [-9.286, 15.005, 26.703], [-13.903, 25.115, 26.703], [-14.48, 18.796, 26.703], [-8.709, 21.324, 26.703], [-8.276, 18.48, 26.703], [-13.47, 22.271, 26.703], [-11.162, 17.216, 26.703], [-5.391, 19.744, 26.703], [-16.356, 21.008, 26.703], [-10.585, 23.535, 26.703], [-6.112, 19.428, 29.636], [-11.306, 23.219, 29.636], [-8.998, 18.164, 29.636], [-6.689, 13.109, 29.636], [-14.192, 21.955, 29.636], [-11.883, 16.9, 29.636], [-5.68, 16.584, 29.636], [-10.874, 20.376, 29.636], [-8.565, 15.321, 29.636], [-13.182, 25.431, 29.636], [-13.759, 19.112, 29.636], [-7.988, 21.64, 29.636]]}, "structure_relaxed_by_DFT": {"cell_angstrom": [[3.463, 7.583, 0.0], [-10.388, 7.583, 0.0], [0.0, 0.0, 35.136]], "elements": ["Si", "Si", "O", "O", "O", "O", "O", "O", "Si", "Si", "O", "O", "O", "O", "O", "O", "Si", "Si", "O", "O", "Si", "Si", "O", "O", "Si", "Si", "O", "O", "O", "O", "O", "O", "Si", "Si", "O", "O", "O", "O", "O", "O", "Si", "Si", "O", "O", "Si", "Si", "O", "O", "Si", "Si", "O", "O", "O", "O", "O", "O", "Si", "Si", "O", "O", "O", "O", "O", "O", "Si", "Si", "O", "O", "Si", "Si", "O", "O", "Si", "Si", "O", "O", "O", "O", "O", "O", "Si", "Si", "O", "O", "O", "O", "O", "O", "Si", "Si", "O", "O", "Si", "Si", "O", "O", "Sn", "Sn", "Sn", "Sn", "Sn", "Sn", "Sn", "Sn", "Sn", "Sn", "Sn", "Sn", "Sn", "Sn", "Sn", "Sn", "Sn", "Sn", "Sn", "Sn", "Sn", "Sn", "Sn", "Sn", "Sn", "Sn", "Sn", "Sn", "Sn", "Sn", "Sn", "Sn", "Sn", "Sn", "Sn", "Sn", "Sn", "Sn", "Sn", "Sn", "Sn", "Sn", "Sn", "Sn", "Sn", "Sn", "Sn", "Sn"], "positions_angstrom": [[-5.518, 10.136, 6.587], [-2.056, 2.553, 6.587], [-5.874, 11.367, 5.529], [-2.411, 3.784, 5.529], [-0.776, 6.009, 5.5], [-7.701, 6.009, 5.5], [-4.474, 8.885, 6.311], [-1.011, 1.303, 6.311], [-5.589, 12.96, 5.773], [-2.127, 5.378, 5.773], [-6.952, 9.458, 6.882], [-0.026, 9.458, 6.882], [-1.386, 3.483, 7.754], [-4.848, 11.066, 7.754], [-6.877, 13.843, 6.253], [-3.414, 6.26, 6.253], [3.191, 7.64, 7.12], [-3.734, 7.64, 7.12], [1.288, 3.142, 7.768], [-2.175, 10.724, 7.768], [-8.193, 9.394, 7.914], [-1.268, 9.394, 7.914], [-9.209, 8.147, 7.672], [-2.284, 8.147, 7.672], [0.019, 3.789, 8.517], [-3.444, 11.372, 8.517], [0.3, 5.366, 8.651], [-6.625, 5.366, 8.651], [2.214, 7.22, 8.347], [-4.711, 7.22, 8.347], [-7.479, 9.394, 9.36], [-0.554, 9.394, 9.36], [1.39, 6.3, 9.413], [-5.535, 6.3, 9.413], [-0.203, 3.077, 9.958], [-3.666, 10.66, 9.958], [2.387, 5.367, 10.265], [-4.538, 5.367, 10.265], [0.516, 7.231, 10.412], [-6.409, 7.231, 10.412], [-6.932, 8.723, 10.718], [-0.007, 8.723, 10.718], [-5.673, 12.137, 10.861], [-2.21, 4.555, 10.861], [-1.303, 3.244, 11.119], [-4.766, 10.826, 11.119], [-5.673, 9.515, 11.377], [-2.21, 1.932, 11.377], [-6.925, 12.921, 11.508], [-3.463, 5.339, 11.508], [-2.978, 6.819, 11.9], [-6.443, 14.402, 11.897], [-8.077, 8.683, 11.806], [-1.149, 8.68, 11.81], [-0.593, 3.448, 12.575], [-4.054, 11.03, 12.574], [-8.967, 7.784, 12.779], [-2.039, 7.782, 12.784], [-7.742, 12.281, 12.745], [-4.278, 4.697, 12.745], [-1.154, 6.914, 13.835], [-8.078, 6.917, 13.827], [0.538, 1.269, 13.55], [-2.921, 8.851, 13.552], [-0.11, 2.683, 13.917], [-3.57, 10.265, 13.916], [2.116, 6.164, 15.015], [-4.811, 6.165, 15.014], [-8.094, 12.251, 14.329], [-4.63, 4.669, 14.329], [1.009, 3.696, 14.578], [-2.452, 11.278, 14.578], [-1.137, 7.051, 15.463], [-8.06, 7.054, 15.454], [-7.008, 8.287, 15.796], [-0.082, 8.282, 15.806], [-1.326, 2.185, 14.89], [-4.787, 9.768, 14.888], [-6.724, 11.704, 14.997], [-3.26, 4.124, 14.998], [-5.644, 9.174, 16.151], [-2.182, 1.59, 16.154], [-1.144, 5.476, 16.065], [-4.605, 13.059, 16.05], [-4.831, 8.01, 16.97], [2.1, 8.011, 16.97], [-5.779, 10.58, 17.035], [-2.32, 2.996, 17.038], [-5.934, 12.084, 16.376], [-2.476, 4.501, 16.381], [-9.52, 7.582, 15.91], [-2.597, 7.58, 15.916], [-3.975, 6.814, 16.298], [2.955, 6.815, 16.297], [-3.513, 5.506, 17.184], [-6.966, 13.091, 17.182], [-6.101, 16.416, 20.682], [-11.289, 20.214, 20.763], [-8.982, 15.161, 20.724], [-13.602, 25.26, 20.718], [-14.182, 18.935, 20.669], [-8.401, 21.472, 20.657], [-8.576, 18.344, 20.75], [-13.775, 22.127, 20.682], [-11.465, 17.091, 20.671], [-5.682, 19.612, 20.664], [-16.658, 20.871, 20.772], [-10.886, 23.388, 20.735], [-5.838, 19.566, 23.62], [-11.035, 23.356, 23.669], [-8.729, 18.303, 23.676], [-6.423, 13.245, 23.69], [-13.923, 22.095, 23.632], [-11.609, 17.04, 23.625], [-5.966, 16.45, 23.636], [-11.153, 20.244, 23.685], [-8.848, 15.187, 23.662], [-13.464, 25.295, 23.659], [-14.042, 18.977, 23.622], [-8.273, 21.504, 23.617], [-6.407, 16.268, 26.646], [-11.601, 20.059, 26.646], [-9.292, 15.004, 26.646], [-13.909, 25.114, 26.646], [-14.486, 18.796, 26.646], [-8.715, 21.323, 26.646], [-8.282, 18.48, 26.646], [-13.476, 22.271, 26.646], [-11.168, 17.216, 26.646], [-5.397, 19.743, 26.646], [-16.362, 21.007, 26.646], [-10.591, 23.535, 26.646], [-6.118, 19.427, 29.58], [-11.312, 23.219, 29.58], [-9.004, 18.164, 29.58], [-6.695, 13.109, 29.58], [-14.198, 21.955, 29.58], [-11.889, 16.9, 29.58], [-5.686, 16.584, 29.58], [-10.88, 20.375, 29.58], [-8.571, 15.32, 29.58], [-13.188, 25.43, 29.58], [-13.765, 19.112, 29.58], [-7.994, 21.639, 29.58]]}, "notes_on_the_results": {"warnings": ["The face's reconstructions come from short searches, so the film or the bare face may prefer yet another.", "The film lies far from the ceramic, and its relaxation tested each atom's force but not the net pull on the film. So it may lie a little high, which would make the work to part a little low."], "why_null": "given_back_as_sides_relax_J_per_m2 wasn't calculated for the slabs that give the work to part. Values of ceramic_surface_energy_mean_of_both_faces_J_per_m2, first_layer_above_highest_ceramic_atom_angstrom, first_layer_to_nearest_ceramic_atom and contact_angle_degrees that aren't known to be sound are left out."}, "run_times": ["search of a film's placings with PET-MAD (144 atoms): 107 s on 16 vCPUs (AMD EPYC).", "r²SCAN+rVV10 relaxation of a slab, 5 runs (48 to 144 atoms): 78 to 602 s each on 16 vCPUs (AMD EPYC, Intel Xeon).", "r²SCAN+rVV10 single point of a bare slab, 2 runs (96 atoms): 38 to 44 s each on 16 vCPUs (Intel Xeon).", "r²SCAN+rVV10 single point of a bare film in the DFT code, 2 runs (48 atoms): 36 to 88 s each on 16 vCPUs (Intel Xeon).", "r²SCAN+rVV10 single point of a joined cell, 2 runs (144 atoms): 126 to 132 s each on 16 vCPUs (Intel Xeon).", "r²SCAN+rVV10 single point of a crystal (12 atoms): 40 s on 16 vCPUs (Intel Xeon).", "HSE06 single point of a crystal (12 atoms): 16 s on 16 vCPUs (Intel Xeon).", "search of a film's placings with PET-MAD (144 atoms): 95 s on 16 vCPUs (AMD EPYC).", "r²SCAN+rVV10 relaxation of a joined cell (144 atoms): 418 s on 16 vCPUs (Intel Xeon).", "r²SCAN+rVV10 relaxation of a bare slab, 2 runs (96 atoms): 74 to 107 s each on 16 vCPUs (AMD EPYC, Intel Xeon).", "r²SCAN+rVV10 relaxation of a bare film in the DFT code, 2 runs (48 atoms): 93 to 138 s each on 16 vCPUs (AMD EPYC, Intel Xeon)."]}